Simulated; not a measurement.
{"material": "amorphous SiO₂/largely crystalline HfO₂ with an oxide layer of 50% Na and 50% Ti", "family": "dipole layers between amorphous silica and largely crystalline hafnia", "design": {"dopant": "Ti", "codopant": "Na", "share": 50}, "added_cations_1e14_per_cm2": {"Na": 3.63, "Ti": 3.63}, "method": "Learned potentials made this structure. NEP89 quenched the two films, and PET-MAD relaxed them, and then, with every mass set to 25 u, melted the middle of the stack at 5000 K, held it at 3200 K for 4.5 ps, cooled it to 1400 K in 9 ps and then to 100 K, and relaxed it. r²SCAN at 500 eV (PAW, Γ point, dipole correction) then relaxed it for up to 12 steps, towards 0.12 eV/Å. Atoms tagged 0 stayed where the potentials put them, and those tagged 2 moved as one body. The undoped stacks' and crystalline oxides' values were calculated beforehand in the DFT code, with the same PAW files. A threshold shift is the vacuum step of a blank, which is the same stack with a layer of HfO₂, less this stack's.", "check_against_measurements": "This method missed its check: for six elements, differences between mean shifts were 0.32 V off, where 0.25 was allowed and predicting no change gives 0.44. That supports a large change's direction, and not its size. The other quantities are unchecked. No measured shift was compared for Na. Measured with Ti alone, in other stacks: about +0.25 V for 1 nm of its oxide (Maeng et al., Applied Physics Letters 96, 082905, 2010).", "limits": "There is no silicon channel, gate metal or fixed charge, and the layer was put at the interface by hand. The potentials have no explicit long-range electrostatics. PET-MAD's energies favour large dipoles more than r²SCAN's do, so it probably exaggerates differences between layers. The slab's free faces can set its gap. The melt's height is fixed by an assumed volume for each oxide, which the added thickness mostly repeats.", "note": "This is one small glass. Its step scatters from glass to glass by 0.6 to 1.2 V, depending on the layer, so only the mean of many is a prediction. A state's shares are as the DFT code divides it among the atoms, and another division would give other shares.", "zero_of_the_shifts": "The blank only adds HfO₂ to HfO₂, which should shift nothing, yet its vacuum step lies 0.26 ± 0.05 V from that of the stack with no layer, for an unknown cause. So the zero of these shifts is unsure by about that much, and those from the blank were mostly more negative than the measured ones.", "threshold_shift_of_all_cells_V": {"mean": -0.97, "standard_error": 0.075, "cells": 127, "mean_from_the_stack_with_no_layer": -0.704}, "r2SCAN": {"vacuum_step_hafnia_less_silica_eV": -1.498, "slab_gap_eV": 3.511, "highest_filled_state_shares": {"Si": 0.01, "O": 0.95, "Hf": 0.03, "Ti": 0.01, "Na": 0.0}, "lowest_empty_state_shares": {"Si": 0.0, "O": 0.19, "Hf": 0.03, "Ti": 0.77, "Na": 0.0}, "threshold_shift_V": -0.585, "largest_force_left_eV_per_angstrom": 0.053, "dopants": {"Na": {"effective_coordination_number": 4.91, "oxygen_bond_angstrom": 2.41, "share_of_its_oxygens_on_Si": 0.6, "share_of_its_oxygens_on_Hf": 0.45}, "Ti": {"effective_coordination_number": 4.39, "oxygen_bond_angstrom": 1.867, "share_of_its_oxygens_on_Si": 0.29, "share_of_its_oxygens_on_Hf": 0.65}}, "Si_O_Si_bridges": 45, "oxygens_on_one_Si": 7, "O_O_bonds": 0}, "structure_from_the_learned_potentials": {"cell_angstrom": [10.5, 10.5, 28.0], "elements": "Si Si Si O O Si O Si O O O O O Si O Si O Si O O O Si O O Si O O O O O Si Si Si O Si Si O Si O O O O Si O Si O O O O O Si Si O O O Si Si O O O Si O O Si O O O O O O O O Hf O O O Hf O O O O O O O O O O O Hf Hf O O O O Hf O Hf Hf Hf Hf Hf O O O O Hf O Hf O Hf Hf O O O O Hf O O Hf O Hf Hf Hf O O Hf Hf O Hf Hf O O O O Hf O O O O O O O O O Ti O O O Na O O O O O Ti Ti O Na Na Ti O Na", "tags": "100000100111101010100010000011111100110000011010001111111110111101101000122212212212222111111221112121211212122211211122211221112212212111221221111111111111111111", "positions_angstrom": [[3.109, 5.724, 11.358], [4.351, 6.326, 8.592], [2.448, 8.462, 7.743], [2.838, 4.144, 5.903], [7.627, 9.33, 5.045], [5.653, 1.527, 7.492], [5.104, 0.792, 8.835], [7.677, 0.293, 5.739], [6.146, 0.677, 6.173], [10.098, 4.572, 12.82], [8.499, 7.241, 12.562], [4.124, 6.21, 10.144], [6.134, 7.276, 11.724], [7.079, 5.138, 5.845], [8.408, 9.609, 11.585], [1.261, 4.443, 6.152], [2.176, 4.819, 10.2], [0.442, 7.311, 6.093], [7.481, 9.279, 14.054], [1.574, 8.473, 6.359], [0.241, 3.421, 5.351], [9.214, 2.897, 5.668], [7.845, 4.976, 11.538], [8.537, 1.519, 5.008], [8.112, 7.9, 5.675], [5.745, 7.101, 8.433], [7.882, 7.853, 7.296], [10.353, 6.924, 7.544], [10.053, 4.732, 10.079], [0.174, 0.211, 10.948], [10.442, 7.88, 8.939], [9.664, 9.466, 10.559], [7.575, 6.592, 11.392], [10.297, 7.895, 10.646], [7.291, 6.694, 8.285], [4.309, 4.074, 6.581], [5.326, 9.949, 17.302], [8.65, 8.801, 13.046], [3.362, 9.729, 8.091], [4.557, 2.524, 6.893], [8.149, 4.062, 5.283], [8.451, 0.153, 7.157], [8.473, 1.536, 8.025], [9.513, 9.236, 8.937], [4.088, 10.219, 9.476], [7.405, 5.312, 7.437], [1.501, 8.29, 9.018], [3.285, 7.091, 7.657], [7.002, 2.208, 8.095], [9.685, 7.836, 5.241], [4.824, 8.236, 11.56], [9.307, 4.254, 11.466], [7.931, 6.81, 9.779], [3.537, 7.37, 12.042], [9.331, 2.614, 11.494], [10.186, 1.69, 10.454], [3.536, 0.26, 12.428], [8.981, 1.232, 9.484], [0.854, 2.541, 9.731], [4.376, 4.826, 8.016], [1.105, 4.733, 13.37], [4.093, 4.718, 12.257], [4.156, 1.658, 12.95], [0.953, 4.161, 9.398], [0.984, 4.418, 7.772], [3.262, 0.31, 10.766], [4.824, 8.905, 10.079], [9.368, 2.627, 7.265], [10.159, 9.089, 13.507], [7.318, 6.586, 5.11], [1.026, 5.926, 5.515], [5.529, 4.662, 5.655], [1.397, 9.795, 18.673], [3.834, 6.39, 21.169], [6.322, 1.144, 22.928], [3.834, 9.89, 21.171], [6.329, 2.809, 18.908], [6.364, 6.39, 20.971], [1.117, 6.386, 20.992], [5.201, 4.59, 19.261], [6.321, 4.642, 22.926], [3.522, 1.136, 22.989], [5.284, 1.14, 19.402], [8.761, 8.138, 22.992], [1.076, 4.637, 22.948], [6.322, 8.147, 22.921], [9.091, 2.883, 21.177], [7.849, 9.441, 16.886], [6.582, 9.952, 18.844], [4.085, 8.266, 17.4], [5.22, 8.203, 19.226], [0.014, 4.622, 19.353], [0.084, 6.184, 17.421], [6.363, 9.897, 20.967], [2.373, 6.387, 22.572], [10.454, 0.751, 15.47], [1.486, 6.407, 18.933], [9.205, 4.582, 17.707], [10.209, 1.135, 21.472], [9.075, 1.11, 16.862], [7.614, 9.888, 22.556], [2.614, 8.126, 18.96], [1.118, 9.888, 20.991], [5.54, 3.232, 17.034], [5.145, 6.427, 17.389], [2.373, 2.886, 22.572], [8.309, 3.324, 16.255], [10.206, 4.635, 21.474], [7.716, 8.191, 19.121], [7.614, 6.388, 22.559], [2.373, 9.887, 22.572], [9.091, 9.886, 21.175], [0.04, 8.046, 19.293], [2.62, 4.781, 19.013], [6.366, 2.886, 20.969], [1.473, 3.023, 18.789], [5.165, 8.367, 15.49], [7.673, 1.27, 18.451], [7.614, 2.884, 22.558], [3.521, 8.137, 22.988], [4.952, 4.64, 21.452], [3.91, 4.64, 17.258], [6.552, 6.382, 18.822], [1.118, 2.882, 20.99], [3.837, 2.889, 21.173], [9.228, 8.051, 17.706], [1.084, 9.667, 14.91], [8.068, 6.348, 17.38], [4.952, 8.141, 21.45], [4.954, 1.14, 21.452], [1.789, 5.839, 12.42], [1.077, 8.139, 22.949], [8.76, 4.634, 22.99], [3.947, 4.544, 15.154], [10.207, 8.138, 21.474], [7.717, 4.41, 18.969], [10.027, 10.206, 18.016], [10.452, 8.247, 16.036], [1.078, 1.139, 22.949], [8.764, 1.134, 22.99], [10.274, 2.674, 17.657], [9.091, 6.387, 21.18], [3.52, 4.639, 22.987], [1.843, 1.125, 19.121], [6.476, 9.575, 15.632], [2.037, 3.415, 13.495], [2.307, 9.561, 16.815], [2.639, 6.472, 16.97], [1.406, 8.088, 12.309], [2.593, 3.132, 17.154], [4.771, 9.602, 12.524], [7.072, 1.03, 15.569], [2.048, 7.801, 14.629], [5.977, 3.186, 14.023], [4.014, 3.53, 13.602], [6.655, 2.804, 15.596], [2.277, 10.305, 13.343], [4.169, 6.758, 14.219], [6.517, 1.067, 12.756], [1.187, 6.781, 15.782], [0.817, 5.232, 14.906], [1.195, 2.68, 15.487]]}, "structure_after_r2SCAN": {"cell_angstrom": [10.5, 10.5, 28.0], "elements": "Si Si Si O O Si O Si O O O O O Si O Si O Si O O O Si O O Si O O O O O Si Si Si O Si Si O Si O O O O Si O Si O O O O O Si Si O O O Si Si O O O Si O O Si O O O O O O O O Hf O O O Hf O O O O O O O O O O O Hf Hf O O O O Hf O Hf Hf Hf Hf Hf O O O O Hf O Hf O Hf Hf O O O O Hf O O Hf O Hf Hf Hf O O Hf Hf O Hf Hf O O O O Hf O O O O O O O O O Ti O O O Na O O O O O Ti Ti O Na Na Ti O Na", "tags": "100000100111101010100010000011111100110000011010001111111110111101101000122212212212222111111221112121211212122211211122211221112212212111221221111111111111111111", "positions_angstrom": [[3.125, 5.645, 11.335], [4.351, 6.326, 8.592], [2.448, 8.462, 7.743], [2.838, 4.144, 5.903], [7.627, 9.33, 5.045], [5.653, 1.527, 7.492], [5.123, 0.765, 8.83], [7.677, 0.293, 5.739], [6.146, 0.677, 6.173], [10.098, 4.53, 12.773], [8.513, 7.115, 12.512], [4.121, 6.186, 10.133], [6.139, 7.182, 11.679], [7.079, 5.138, 5.845], [8.39, 9.519, 11.549], [1.261, 4.443, 6.152], [2.186, 4.764, 10.174], [0.442, 7.311, 6.093], [7.481, 9.124, 13.987], [1.574, 8.473, 6.359], [0.241, 3.421, 5.351], [9.214, 2.897, 5.668], [7.826, 4.866, 11.485], [8.537, 1.519, 5.008], [8.112, 7.9, 5.675], [5.745, 7.101, 8.433], [7.882, 7.853, 7.296], [10.353, 6.924, 7.544], [10.052, 4.658, 10.051], [0.174, 0.151, 10.938], [10.454, 7.87, 8.922], [9.661, 9.414, 10.542], [7.57, 6.485, 11.355], [10.288, 7.84, 10.613], [7.291, 6.694, 8.285], [4.309, 4.074, 6.581], [5.305, 9.755, 17.182], [8.654, 8.674, 12.982], [3.362, 9.729, 8.091], [4.557, 2.524, 6.893], [8.149, 4.062, 5.283], [8.451, 0.153, 7.157], [8.473, 1.536, 8.025], [9.528, 9.222, 8.914], [4.115, 10.182, 9.467], [7.405, 5.312, 7.437], [1.509, 8.287, 9.02], [3.285, 7.091, 7.657], [7.002, 2.208, 8.095], [9.685, 7.836, 5.241], [4.832, 8.145, 11.526], [9.305, 4.177, 11.429], [7.95, 6.752, 9.763], [3.543, 7.295, 12.029], [9.369, 2.54, 11.501], [10.211, 1.632, 10.441], [3.56, 0.143, 12.409], [8.99, 1.213, 9.475], [0.874, 2.482, 9.703], [4.376, 4.826, 8.016], [1.122, 4.6, 13.295], [4.13, 4.629, 12.19], [4.186, 1.525, 12.952], [0.962, 4.107, 9.382], [0.984, 4.418, 7.772], [3.277, 0.246, 10.759], [4.834, 8.855, 10.058], [9.368, 2.627, 7.265], [10.166, 8.968, 13.418], [7.318, 6.586, 5.11], [1.026, 5.926, 5.515], [5.529, 4.662, 5.655], [1.378, 9.582, 18.556], [3.847, 6.173, 21.032], [6.334, 0.927, 22.792], [3.847, 9.673, 21.034], [6.341, 2.596, 18.773], [6.376, 6.174, 20.835], [1.129, 6.169, 20.856], [5.203, 4.373, 19.127], [6.333, 4.424, 22.789], [3.535, 0.919, 22.852], [5.294, 0.931, 19.265], [8.774, 7.921, 22.855], [1.089, 4.42, 22.812], [6.334, 7.93, 22.785], [9.103, 2.666, 21.04], [7.821, 9.259, 16.773], [6.583, 9.754, 18.71], [4.081, 8.057, 17.294], [5.225, 7.995, 19.093], [0.02, 4.418, 19.217], [0.071, 5.992, 17.297], [6.376, 9.68, 20.831], [2.386, 6.17, 22.435], [10.458, 0.583, 15.366], [1.484, 6.204, 18.802], [9.213, 4.379, 17.573], [10.221, 0.918, 21.335], [9.066, 0.918, 16.731], [7.627, 9.671, 22.42], [2.615, 7.92, 18.854], [1.13, 9.671, 20.854], [5.545, 3.035, 16.907], [5.141, 6.216, 17.268], [2.385, 2.669, 22.435], [8.329, 3.126, 16.118], [10.218, 4.418, 21.338], [7.716, 7.988, 19.001], [7.627, 6.171, 22.422], [2.386, 9.67, 22.436], [9.103, 9.669, 21.038], [0.039, 7.838, 19.161], [2.623, 4.578, 18.886], [6.378, 2.669, 20.832], [1.468, 2.809, 18.65], [5.153, 8.157, 15.384], [7.681, 1.068, 18.333], [7.626, 2.667, 22.421], [3.534, 7.92, 22.851], [4.965, 4.423, 21.316], [3.91, 4.431, 17.164], [6.558, 6.172, 18.686], [1.131, 2.664, 20.853], [3.849, 2.672, 21.036], [9.209, 7.853, 17.58], [1.091, 9.498, 14.83], [8.059, 6.146, 17.256], [4.964, 7.924, 21.314], [4.966, 0.923, 21.315], [1.818, 5.74, 12.402], [1.09, 7.922, 22.812], [8.773, 4.417, 22.853], [3.945, 4.359, 15.057], [10.219, 7.921, 21.337], [7.726, 4.194, 18.827], [10.01, 10.001, 17.896], [10.439, 8.069, 15.924], [1.09, 0.922, 22.812], [8.776, 0.917, 22.854], [10.262, 2.464, 17.547], [9.104, 6.17, 21.043], [3.533, 4.422, 22.85], [1.817, 0.913, 18.994], [6.425, 9.402, 15.53], [2.051, 3.274, 13.337], [2.299, 9.354, 16.707], [2.639, 6.288, 16.854], [1.41, 7.98, 12.218], [2.601, 2.914, 17.031], [4.803, 9.508, 12.499], [7.04, 0.864, 15.446], [2.019, 7.624, 14.511], [6.027, 3.082, 13.889], [4.033, 3.398, 13.501], [6.661, 2.649, 15.46], [2.3, 10.174, 13.306], [4.15, 6.561, 14.144], [6.562, 0.9, 12.696], [1.18, 6.605, 15.68], [0.856, 5.009, 14.857], [1.239, 2.475, 15.327]]}, "run_times": ["melt and quench of 2 cells with the learned potential PET-MAD, 64 runs (162 atoms): 1,758 to 5,861 s each on 4 vCPUs (AMD EPYC, Intel Xeon).", "r²SCAN relaxation, 127 runs (162 atoms): 90 to 885 s each on 16 vCPUs (AMD EPYC, Intel Xeon).", "HSE06 single point, 4 runs (162 atoms): 445 to 780 s each on 16 vCPUs (AMD EPYC, Intel Xeon)."]}